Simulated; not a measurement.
{"formula": "Rb3YTa2O8", "space_group": "P-3m1", "property": "relaxed structure and formation energy", "method": {"name": "r²SCAN", "program": "dft", "known_error": "On oxides and halides in our tests, it missed measured formation enthalpies by 0.07 eV per atom and volumes by 1% on average. Its competing phases and elements may have used any of our builds. Put on one zero, their energies agreed within 0.13 meV per atom in nine of ten, but about one magnetic run in fifty ended in another state."}, "notes": ["A learned potential took the relaxation's first steps, and DFT finished it. No distortion of lower symmetry was looked for, except any that an order of spins or orbitals brings, so the crystal may be unstable against one.", "The values with spin–orbit coupling rest on a further run, with no atom moved. All the others leave it out.", "The hull is built from a list of measured and predicted phases of these elements, in the same method. Most of those were relaxed by a learned potential and then loosely by DFT, which in a few left the potential's cell as it was.", "In our tests the cohesive energies of 22 transition metals missed by 0.4 eV per atom on average, and a compound carries its elements' errors in proportion.", "A label such as Rb1 counts that element's sites, in the structure's order.", "The formation energy is relative to bcc Rb, hcp Y (ferromagnetic in r²SCAN, unlike the real metal; the moments lower that metal by about 40 meV per Y atom), bcc Ta and O₂ molecules.", "Our list of phases has no other structure of this formula, so none was compared.", "In a wide-gap oxide of Ti, V, Nb, Ta, Mo or W, the gap in r²SCAN is typically 0 to 15% below the measured edge of absorption, by our tests."], "values": {"formation_energy_eV_per_atom": -2.899, "energy_above_hull_meV_per_atom": 19, "cohesive_energy_eV_per_atom": 6.11, "band_gap_eV": 5.0, "gap_is_direct": false, "least_direct_gap_eV": 5.07, "density_g_per_cm3": 5.28, "volume_Å3_per_atom": 18.78, "magnetic_order": "none", "formation_energy_with_spin_orbit_eV_per_atom": -2.898, "band_gap_with_spin_orbit_eV": 4.99, "least_direct_gap_with_spin_orbit_eV": 5.04, "dimensions_of_bonding": 3, "is_polar": false, "nearest_neighbours_Å": {"Ta–O": 1.8, "Y–O": 2.27, "Rb–O": 2.64}, "neighbours": {"Rb1": "12 O (6 at 3.19 and 6 at 3.58 Å)", "Rb2": "10 O (1 at 2.64, 6 at 3.10 and 3 at 3.31 Å)", "Y": "6 O at 2.27 Å [YO₆ octahedron]", "Ta": "4 O (1 at 1.80 and 3 at 1.87 Å) [TaO₄ tetrahedron]", "O1": "1 Ta at 1.80 Å and 4 Rb (1 at 2.64 and 3 at 3.58 Å)", "O2": "1 Ta at 1.87 Å, 1 Y at 2.27 Å and 4 Rb (2 at 3.10, 1 at 3.19 and 1 at 3.31 Å)"}, "shortest_distances_of_other_pairs_Å": {"Rb–Ta": 3.47, "Rb–Y": 3.86}, "lowest_mixture_of_other_formulas": [{"formula": "Rb8Ta6O19", "space_group": "I4/m", "share_of_atoms": 0.707, "formation_energy_eV_per_atom": -2.759, "structure_is_from": "the Materials Project"}, {"formula": "Y2O3", "space_group": "Ia-3", "share_of_atoms": 0.179, "formation_energy_eV_per_atom": -3.871, "structure_is_from": "the Materials Project"}, {"formula": "Rb3TaO4", "space_group": "Pnma", "share_of_atoms": 0.114, "formation_energy_eV_per_atom": -2.416, "structure_is_from": "Alexandria"}], "energy_above_that_mixture_meV_per_atom": 19}, "structure": {"cell": {"a": 6.193, "c": 7.914}, "sites": [["Rb", "1a", 0, 0, 0], ["Rb", "2d", "1/3", "2/3", 0.3153], ["Y", "1b", 0, 0, 0.5], ["Ta", "2d", "1/3", "2/3", 0.7541], ["O", "2d", "1/3", "2/3", 0.9814], ["O", "6i", 0.1702, 0.8298, 0.6702]], "relaxed_in": "r²SCAN", "before_relaxation": {"source": "a calculated one from the Alexandria database", "space_group": "P-3m1", "cell": {"a": 6.28, "c": 8.07}, "sites": [["Rb", "1a", 0, 0, 0], ["Rb", "2d", "1/3", "2/3", 0.3046], ["Y", "1b", 0, 0, 0.5], ["Ta", "2d", "1/3", "2/3", 0.748], ["O", "2d", "1/3", "2/3", 0.9734], ["O", "6i", 0.1702, 0.8298, 0.6674]]}}, "notes_on_the_results": {"notes": ["Through its 6 O, Y shares corners with 6 Ta. Through its 4 O, Ta shares corners with 3 Y. That count leaves out Rb.", "No moments survive from a start with parallel spins.", "The band gap is indirect, from M to Γ. The least direct gap lies at Γ."]}, "run_times": {"relaxation_and_ground_state": ["The learned potential PET-MAD, first guess at the structure, which DFT may not use (14 atoms): 12 s on 4 vCPUs (AMD EPYC).", "r²SCAN single point, 3 runs (14 atoms): from 13 s (36 k-points, spin-polarised) to 16 s (36 k-points) on 4 vCPUs (Intel Xeon), summing to 44 s.", "r²SCAN relaxation (14 atoms, 36 k-points, 5 steps): 13 s on 4 vCPUs (Intel Xeon).", "r²SCAN single point with band energies, 2 runs (14 atoms, 36 k-points): 8 s (bands at 9 k-points) and 22 s (bands at 38 k-points) on 4 vCPUs (Intel Xeon).", "r²SCAN+SOC single point with band energies (14 atoms, 36 k-points, bands at 8 k-points): 9 s on 16 vCPUs (Intel Xeon).", "Together these used 9.0 vCPU-minutes."]}}